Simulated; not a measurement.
{"formula": "Ta3W(PO4)6", "space_group": "R3", "property": "magnetic ground state among collinear orders", "method": {"name": "r²SCAN+U (U = 3 eV on W)", "program": "dft", "known_error": "On oxides and halides with a U in our tests, it told rightly whether a magnet has a net moment or is an antiferromagnet in 158 of 184, missed measured ordered moments by 0.3 μB on average, and gave an order to 10 of 11 that really have none. Its competing phases and elements may have used any of our builds. Put on one zero, their energies agreed within 0.13 meV per atom in nine of ten, but about one magnetic run in fifty ended in another state."}, "notes": ["The moments are spins alone, and a site's is that within a sphere whose radius is about 0.4 of its atom's shortest bond. That holds only a third to three quarters of a 4d or 5d ion's spin.", "The values with spin–orbit coupling rest on a further run, with no atom moved and the spins started along c. All the others leave it out.", "The gap in r²SCAN+U may be too narrow, but a U on Mo or W can also open a gap in a crystal that is really a metal.", "The magnetic orders were compared without spin–orbit coupling, which is strong on W, and can change which is lowest."], "caution": "Some of these results are doubtful; see the notes after them.", "structure": {"cell": {"a": 8.679, "c": 22.36}, "sites": [["Ta", "3a", 0, 0, 0], ["Ta", "3a", 0, 0, 0.2151], ["Ta", "3a", 0, 0, 0.4986], ["W", "3a", 0, 0, 0.7143], ["P", "9b", 0.0048, 0.7208, 0.1067], ["P", "9b", 0.0508, 0.3823, 0.2747], ["O", "9b", -0.004, 0.1867, 0.2622], ["O", "9b", 0.0213, 0.1949, 0.5513], ["O", "9b", 0.0509, 0.847, 0.0526], ["O", "9b", 0.0583, 0.8369, 0.7679], ["O", "9b", 0.1715, 0.444, 0.3277], ["O", "9b", 0.1494, 0.6604, 0.8299], ["O", "9b", 0.1762, 0.4576, 0.6185], ["O", "9b", 0.1611, 0.685, 0.1147]], "relaxed_in": "r²SCAN+U (U = 3 eV on W)", "starting_structure": "a guess, made by putting other elements into a known structure and scaling its cell"}, "values": {"magnetic_order": "ferromagnetic", "kind_of_order_is_decided_in_this_method": false, "net_moment_μB_per_formula_unit": 3.0, "magnetisation_T": 0.072, "site_moments_μB": {"W": 1.51}, "with_spin_orbit": {"sizes_of_spin_moments_μB": {"W": 1.49}, "net_spin_moment_μB_per_formula_unit": 2.96}, "without_it_on_the_same_k_points": {"sizes_of_spin_moments_μB": {"W": 1.51}, "net_spin_moment_μB_per_formula_unit": 3.0}, "list_of_orders": [{"order": "parallel spins", "energy_meV_per_magnetic_atom": 0}, {"order": "spins opposed in none of the W–W pairs at 8.68 Å and all at 8.98 Å", "energy_meV_per_magnetic_atom": 0.0}, {"order": "spins opposed in 2/3 of the W–W pairs at 8.68 Å and 1/3 at 8.98 Å", "energy_meV_per_magnetic_atom": 0.1}, {"order": "spins opposed in 2/3 of the W–W pairs at 8.68 Å and 2/3 at 8.98 Å", "energy_meV_per_magnetic_atom": 0.1}]}, "ground_state": {"method": "r²SCAN+U", "program": "dft", "energy_above_hull_meV_per_atom": 0}, "notes_on_the_results": {"notes": ["By their coarse meshes of k-points, the list's energies can be several meV off.", "The magnetic order is undecided, since the lowest states are too close to rank with confidence. One of them has opposed spins and no net moment, and the values are for another. The spins lie 8.7 Å or more apart and hardly couple, so they would be paramagnetic at all but the lowest temperatures.", "This is the lowest state found from five collinear starts. The list's distances and energies, per W, are from rougher runs with fewer k-points, on the structure relaxed from parallel spins. With the full k-points, and relaxed only where that promised a gain, the best other state lies within 0.1 meV per W of it. The list leaves out the state without moments, which lies at +2786."]}}